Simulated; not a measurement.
{"formula": "Cs2CePa2Se6", "space_group": "C2/m", "property": "magnetic ground state among collinear orders", "method": {"name": "r²SCAN+rVV10", "program": "dft", "known_error": "On compounds of Ce, Yb and the actinides in our tests, it told rightly whether a magnet has a net moment or is an antiferromagnet in 29 of 41, and gave moments to 30 of 43 that have no magnetic order. Its competing phases and elements may have used any of our builds. Put on one zero, their energies agreed within 0.13 meV per atom in nine of ten, but about one magnetic run in fifty ended in another state."}, "notes": ["The moments are spins alone, and a site's is that within a sphere whose radius is about 0.4 of its atom's shortest bond.", "A label such as Se2 counts that element's sites, in the structure's order.", "The values with spin–orbit coupling rest on a further run, with no atom moved and the spins started along c. All the others leave it out. A small change in Ce's spin doesn't show that the coupling matters little.", "The polarisation is averaged over about 0.1 eV.", "Few compounds of Pa have been made, so a missing competing phase is likelier than usual.", "r²SCAN leaves the 4f electron of trivalent Ce at the Fermi level, which can make an insulator a metal. A partly filled 4f shell has several states in r²SCAN, and a calculation can end in one that is up to 0.1 eV per atom above the lowest.", "A partly filled 5f shell has several states in r²SCAN, and a calculation can end in one that is up to 0.1 eV per atom above the lowest, with another gap and another ranking of the magnetic orders.", "The moments on protactinium are the spins alone, without the orbital moment, which opposes the spin and is usually as large or larger. The real moments on protactinium, and their order, may be quite different, or they may vanish.", "r²SCAN+rVV10 can give a metal moments that are too large, or that the real one lacks, and can choose the wrong order.", "The moment on Ce is the spin alone, without the orbital moment, which opposes the spin and is usually larger."], "caution": "Some of these results are doubtful; see the notes after them.", "structure": {"cell": {"a": 7.414, "b": 12.798, "c": 8.817, "beta": 105.7}, "sites": [["Cs", "4g", 0, 0.1658, 0], ["Ce", "2c", 0, 0, 0.5], ["Pa", "4h", 0, 0.3368, 0.5], ["Se", "4i", 0.2786, 0, 0.3087], ["Se", "8j", 0.2303, 0.1724, 0.6859]], "relaxed_in": "r²SCAN+rVV10", "starting_structure": "a calculated one from the Alexandria database"}, "values": {"magnetic_order": "ferromagnetic", "kind_of_order_is_decided_in_this_method": false, "net_moment_μB_per_formula_unit": 4.0, "magnetisation_T": 0.12, "site_moments_μB": {"Ce": 1.07, "Pa": 1.22, "Se2": -0.03}, "spin_polarisation_at_fermi_level_percent": 100, "whole_band_gap_of_the_insulating_spin_eV": 2.89, "with_spin_orbit": {"sizes_of_spin_moments_μB": {"Ce": 1.08, "Pa": 1.1}, "net_spin_moment_μB_per_formula_unit": 3.83}, "without_it_on_the_same_k_points": {"sizes_of_spin_moments_μB": {"Ce": 1.07, "Pa": 1.21}, "net_spin_moment_μB_per_formula_unit": 4.0}}, "ground_state": {"method": "r²SCAN+rVV10", "program": "dft", "energy_above_hull_meV_per_atom": 39}, "notes_on_the_results": {"notes": ["By their coarse meshes of k-points, the list's energies can be several meV off.", "The magnetic order is undecided, since an order that lay near or below parallel spins in rougher runs has no final run on this structure. The values are for the lowest that has one.", "This is the lowest state found from 16 collinear starts. The list's distances and energies, per Ce or Pa atom, are from rougher runs with fewer k-points, on the structure to which parallel spins first relaxed. With the two compared states relaxed and with the full k-points, the best other state lies 11.7 meV per Ce or Pa atom higher. The list leaves out further states, from +2.6 up.", "Parallel spins gain 15.1 meV per Ce or Pa atom in another structure, to which an opposed order led. Much of that gain may come from another filling of the f orbitals, and not from the atoms' moves.", "Another order, which lay 3.0 meV per Ce or Pa atom below parallel spins in the rougher runs, has no final run on this state's structure. So their lead may be smaller.", "The list's differences are far larger than the final runs', so its states probably have other fillings of the orbitals, and those differences aren't couplings of the spins.", "It is a half-metal, with its gap in the minority spin. r²SCAN puts the filled 5f levels of protactinium too high and the empty ones too low, which can close a gap, and then makes its magnetic order and spin polarisation unreliable.", "Spin–orbit coupling takes the ground state's density of states at the Fermi level from 0.38 to 0.51 per eV per atom."]}}